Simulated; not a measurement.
{"formula": "HfGe2O6", "space_group": "C2/c", "property": "elastic stiffness", "method": {"name": "r²SCAN, from the stresses under strains of about 1% with the atoms relaxed, at 0 K", "program": "dft", "known_error": "In our tests of r²SCAN on semiconductors and insulators without moments, the bulk modulus was typically 6% from the measured one (167 crystals), and the shear modulus 4%, mostly too high (57)."}, "notes": ["The constants are the independent ones, in Voigt's notation, with x along a and y in the plane of a and b.", "The first three moduli are a polycrystal's, as Hill's means of Reuss's and Voigt's bounds, and they give the sound speeds and the Debye temperature. The hydrostatic bulk modulus is a single crystal's, in the limit of zero pressure. The minimum conductivity is Cahill's estimate of what vibrations alone would carry in the same solid fully disordered, at high temperature, and isn't the crystal's.", "An elastically stable crystal can still have unstable vibrations.", "The values leave out spin–orbit coupling.", "The remaining notes are on the crystal's structure and ground state.", "The gap in r²SCAN is typically 20 to 30% too narrow, by our tests."], "values": {"bulk_modulus_GPa": 90.2, "shear_modulus_GPa": 49.4, "young_modulus_GPa": 125, "poisson_ratio": 0.27, "elastically_stable": true, "elastic_constants_GPa": {"C11": 146, "C12": 73.1, "C13": 42.6, "C22": 160, "C23": 57.8, "C33": 162, "C44": 39.3, "C55": 44.0, "C66": 73.9, "C15": 0.7, "C25": -4.0, "C35": -3.9, "C46": -6.2}, "density_g_per_cm3": 5.53, "hydrostatic_bulk_modulus_GPa": 89.8, "bulk_modulus_bounds_GPa": [89.8, 90.6], "shear_modulus_bounds_GPa": [47.7, 51.1], "universal_anisotropy_index": 0.37, "bulk_over_shear_modulus": 1.83, "young_moduli_along_x_y_z_GPa": [111, 114, 139], "linear_compressibilities_along_x_y_z_per_TPa": [4.21, 2.88, 4.04], "longitudinal_sound_speed_km_per_s": 5.31, "transverse_sound_speed_km_per_s": 2.99, "mean_sound_speed_km_per_s": 3.33, "debye_temperature_K": 411, "minimum_lattice_thermal_conductivity_W_per_m_K": 1.1}, "structure": {"cell": {"a": 10.187, "b": 9.296, "c": 5.649, "beta": 109.46}, "sites": [["Hf", "4e", 0, 0.107, 0.25], ["Ge", "8f", 0.2012, 0.417, 0.2505], ["O", "8f", 0.1147, 0.0627, 0.6298], ["O", "8f", 0.134, 0.4913, 0.953], ["O", "8f", 0.1456, 0.2405, 0.2303]], "relaxed_in": "r²SCAN", "starting_structure": "a calculated one from the Alexandria database"}, "ground_state": {"method": "r²SCAN", "program": "dft", "energy_above_hull_meV_per_atom": 63, "magnetic_order": "none"}, "run_times": {"this_property": ["r²SCAN relaxation in a fixed cell for the elastic constants, 9 runs (18 atoms, 75 k-points): from 10 s (3 steps) to 22 s (6 steps) on 16 vCPUs (AMD EPYC), summing to 2.5 min."]}}